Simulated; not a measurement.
{"formula": "CrVF6", "space_group": "R-3", "property": "dielectric response", "method": {"name": "r²SCAN+U (U = 1 eV on Cr and 1 eV on V) finite displacements for the vibrations and the Born charges, by forces and Berry phases, and HSE06 perturbation theory for the electronic permittivity, at 0 K, in its magnetic order", "program": "dft", "known_error": "In our tests of this method on magnetic insulators in which HSE06 gave a value, most of them with a U, the electronic permittivity was typically 5% from the measured one (12 crystals, whose mean errors reached 10%), and the static one typically 7% (15, many measured at room temperature, whose mean errors reached 21%)."}, "notes": ["Perturbation theory here doesn't take r²SCAN with spin, so the electronic permittivity is HSE06's, on the same structure.", "The indices and the reflectance, at normal incidence, hold well below the gap and above the vibrations, and the polarisability is by Clausius and Mossotti's relation. A single permittivity is a mean over directions, and the single index and the reflectance follow from the mean electronic permittivity. The principal indices are listed lowest first, and the birefringence is their spread.", "Tensors have x along a and y in the plane of a and b, and a Born tensor is that of the atom at its site's listed position, with a row for each direction of the field.", "The listed frequencies are harmonic, at Γ and transverse, with each degenerate set given once. Stability away from Γ wasn't calculated.", "The remaining notes are on the crystal's structure and ground state.", "In our tests on five chlorides and bromides, the gap in r²SCAN with a U was up to 1.5 eV too narrow. We have tested no fluoride, whose gap may be several eV too narrow.", "r²SCAN+U can choose the wrong magnetic order, or give one to a crystal that really has none."], "values": {"static_permittivity": 5.69, "electronic_permittivity": 2.57, "ionic_permittivity": 3.12, "refractive_index": 1.6, "principal_refractive_indices": [1.596, 1.596, 1.62], "birefringence": 0.023, "reflectance_below_the_gap": 0.054, "electronic_polarisability_Å3_per_formula_unit": 7.88, "static_permittivity_tensor": [[5.36, 0, 0], [0, 5.36, 0], [0, 0, 6.33]], "electronic_permittivity_tensor": [[2.55, 0, 0], [0, 2.55, 0], [0, 0, 2.62]], "born_charges_e": [{"site": "Cr", "mean": 3.49, "tensor": [[3.4, 0.4, 0], [-0.4, 3.4, 0], [0, 0, 3.66]]}, {"site": "V", "mean": 3.64, "tensor": [[3.51, -0.58, 0], [0.58, 3.51, 0], [0, 0, 3.89]]}, {"site": "F", "mean": -1.19, "tensor": [[-1.46, -0.43, 0.76], [-0.49, -0.85, 0.45], [0.79, 0.41, -1.26]]}], "infrared_active_frequencies_cm-1": [192, 245, 267, 280, 438, 442, 512, 519], "permittivity_that_each_adds": [0.23, 0.27, 0.23, 0.32, 0.03, 0.14, 0.7, 1.19], "other_optical_frequencies_cm-1": [143, 248, 281, 319, 459, 620], "highest_polar_longitudinal_frequency_cm-1": 706}, "structure": {"cell": {"a": 4.985, "c": 13.385}, "sites": [["Cr", "3a", 0, 0, 0], ["V", "3b", 0, 0, 0.5], ["F", "18f", 0.002, 0.3743, 0.749]], "relaxed_in": "r²SCAN+U (U = 1 eV on Cr and 1 eV on V)", "starting_structure": "a calculated one from the Alexandria database"}, "ground_state": {"method": "r²SCAN+U", "program": "dft", "energy_above_hull_meV_per_atom": 0, "magnetic_order": "ferromagnetic"}, "notes_on_the_results": {"notes": ["Of the 3.12 that the ions add to the mean permittivity, 1.19 comes from the vibration at 519 cm⁻¹ (kinetic energy 75% F and 18% Cr), 0.70 from that at 512 cm⁻¹ (75% F and 20% Cr) and 0.32 from that at 280 cm⁻¹ (47% F, 28% V and 25% Cr). The lowest vibration that adds 0.1 or more is at 192 cm⁻¹ (95% F), and adds 0.23. The polar vibrations' mean frequency, weighted by what each adds and taken over inverse squares, is 346 cm⁻¹.", "The lowest optical vibration's kinetic energy is 100% F, and the highest one's 100% F.", "The structure's symmetry forbids piezoelectricity.", "For comparison, the crystal was relaxed again and calculated wholly in PBEsol, with a U of 2.8 eV on Cr and 2.4 eV on V. Its volume there is 0.7% larger. Its gap on the k-mesh is then 1.79 eV. That gives a mean electronic permittivity of 3.21 and a static one of 6.38, with the lowest vibration at 132 cm⁻¹. That relaxation, and any run in PBEsol with phonons or Berry phases, count in this record's times, but not in its values."]}, "run_times": {"this_property": ["r²SCAN+U finite-difference Γ-point phonons with their ground state (8 atoms, 196 k-points, spin-polarised): 64 s on 16 vCPUs (AMD EPYC).", "r²SCAN+U single point with Berry-phase polarisation (8 atoms, 6×6×6 k-mesh, spin-polarised): 13 s on 4 vCPUs (AMD EPYC).", "r²SCAN+U single point with Berry-phase polarisation, 8 runs (8 atoms, 6×6×6 k-mesh, spin-polarised): 13 to 20 s each on 16 vCPUs (AMD EPYC), summing to 2.1 min.", "HSE06 single point (8 atoms, 4×4×4 k-mesh, spin-polarised): 43 s on 16 vCPUs (AMD EPYC).", "HSE06 DFPT permittivity and Born charges with their ground state (8 atoms, 4×4×4 k-mesh, further k-points of its own for the field's response, spin-polarised): 97 s on 16 vCPUs (AMD EPYC).", "PBEsol+U single point, 5 runs (8 atoms, spin-polarised): from 5 s (4×4×4 k-mesh, light settings) to 15 s (432 k-points) on 4 vCPUs (AMD EPYC), summing to 42 s.", "PBEsol+U search for the lowest filling of the orbitals, 2 runs (8 atoms, 3×3×3 k-mesh, spin-polarised, light settings): 3 to 12 s each on 4 vCPUs (AMD EPYC).", "PBEsol+U relaxation (8 atoms, 98 k-points, spin-polarised, 6 steps): 13 s on 4 vCPUs (AMD EPYC).", "PBEsol+U single point with band energies, 3 runs (8 atoms, 432 k-points, spin-polarised): from 15 s (bands at 40 k-points) to 20 s (bands at 93 k-points) on 4 vCPUs (AMD EPYC), summing to 51 s.", "PBEsol+U DFPT Γ-point phonons, permittivity and Born charges with their ground state (8 atoms, 196 k-points, further k-points of its own for the field's response, spin-polarised): 34 s on 16 vCPUs (AMD EPYC).", "Together these used 1.8 vCPU-hours."]}}